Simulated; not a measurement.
{"formula": "MnS2", "space_group": "C2/m", "property": "one free layer's structure and bands, and the energy to peel it off the crystal", "method": {"name": "r²SCAN+rVV10, with HSE06 for the gap that is marked so", "program": "dft", "known_error": "Layers with moments or a Hubbard U are all but untested against measurement, and in our tests of r²SCAN+rVV10 on others its exfoliation energies lay within the wide scatter of measurements for three crystals and 35% under the one measurement for a fourth, the gaps of 11 monolayers were on average a fifth narrower than tunnelling spectra give on a substrate (which itself narrows them), and the ionisation energies of three dichalcogenides were within 0.15 eV of the usual values on a substrate, so that with the narrow gaps their affinities came out 0.4 to 0.6 eV too large, while wide-gap BN's ionisation energy was 1.5 eV too small. Those tests were all without HSE06."}, "notes": ["The gap is called direct or indirect in the zone of the layer's magnetic cell.", "The layer's values leave out spin–orbit coupling.", "The free layer keeps the order of spins that it has within the crystal, and no other was tried.", "The shortest contact between the crystal's layers is S–S.", "The layer was relaxed with about 14 Å of vacuum between its images, keeping its symmetry, and wasn't tested for distortions or unstable vibrations. Its cell is converged to about 0.3% by its stress, with any steps made between relaxations in fixed cells.", "The space group and the ground state are the bulk crystal's, as are the sizes of the errors in the later notes, though their warnings about the method hold for the layer too.", "The remaining notes are on the crystal's structure and ground state.", "Without a U, the gap in r²SCAN+rVV10 of a compound with moments on an open d shell can be several times too narrow.", "r²SCAN+rVV10 can choose the wrong magnetic order, or give one to a crystal that really has none."], "caution": "Some of these results are doubtful; see the notes after them.", "values": {"exfoliation_energy_meV_per_Å2": 19.1, "exfoliation_energy_meV_per_atom": 61, "exfoliation_energy_from_a_better_stacking_meV_per_Å2": 19.5, "layer_band_gap_eV": 0.62, "layer_gap_is_direct": true, "layer_valence_top_at": "Γ", "layer_conduction_bottom_at": "Γ", "layer_band_gap_hse06_eV": 0.97, "layer_ionisation_energy_eV": 5.95, "layer_electron_affinity_eV": 5.33, "layer_magnetic_order": "antiferromagnetic", "layer_thickness_between_outermost_nuclei_Å": 2.69, "layer_strain_when_freed_percent": 0.0, "layer_spacing_in_the_crystal_Å": 5.78, "shortest_contact_between_layers_Å": 3.64}, "structure": {"free_layer": {"layer_group_in_its_standard_setting": "p2_1/m11", "cell": {"a": 3.341, "b": 11.49, "gamma": 90.0}, "columns": ["element", "x", "y", "height_Å", "moment_within_its_sphere_μB"], "atoms": [["Mn", 0.25, 0.3729, -0.005, 2.93], ["Mn", 0.25, 0.8729, -0.005, -2.93], ["Mn", 0.75, 0.1271, 0.005, -2.93], ["Mn", 0.75, 0.6271, 0.005, 2.93], ["S", 0.75, 0.2923, -1.347, -0.02], ["S", 0.75, 0.7923, -1.347, 0.02], ["S", 0.25, 0.0421, -1.299, 0.12], ["S", 0.25, 0.5422, -1.299, -0.12], ["S", 0.75, 0.4578, 1.299, -0.12], ["S", 0.75, 0.9578, 1.299, 0.12], ["S", 0.25, 0.2077, 1.347, 0.02], ["S", 0.25, 0.7077, 1.347, -0.02]], "relaxed_in": "r²SCAN+rVV10"}, "bulk_crystal": {"cell": {"a": 11.712, "b": 3.341, "c": 5.745, "beta": 99.41}, "sites": [["Mn", "4i", 0.2505, 0, 0.246], ["S", "4i", 0.1334, 0, 0.8766], ["S", "4i", 0.3624, 0, 0.6218]], "relaxed_in": "r²SCAN+rVV10", "starting_structure": "a calculated one from the Materials Project"}}, "ground_state": {"method": "r²SCAN+rVV10", "program": "dft", "energy_above_hull_meV_per_atom": 0, "magnetic_order": "antiferromagnetic"}, "notes_on_the_results": {"notes": ["By an estimate from runs of rigid layers, the crystal would gain 0.4 meV/Å² by sliding its layers to another stacking.", "Where the edges lie is less sure than the gap, since other valleys may come close.", "In HSE06, by the DFT code, at the same positions and without spin–orbit coupling, the layer's gap is 0.97 eV. The crystal's gap in HSE06 is 0.79 eV.", "The cell given is the layer's magnetic one, with 2 times the area of its chemical cell.", "The remaining notes are on the crystal's structure and ground state.", "The crystal's structure is within 0.1 Å of space group R-3m.", "The crystal's relaxation began in space group R-3m with 3 atoms in the primitive cell, and didn't keep that symmetry."]}, "run_times": {"this_property": ["r²SCAN+rVV10 single point, 11 runs (12 atoms, spin-polarised): from 5 s (27 k-points, cell with vacuum) to 22 s (189 k-points) on 16 vCPUs, summing to 2.3 min.", "r²SCAN+rVV10 relaxation in a fixed cell, 3 runs (12 atoms, 27 k-points, spin-polarised, cell with vacuum): from 7 s (5 steps) to 9 s (4 steps) on 16 vCPUs (AMD EPYC), summing to 25 s.", "r²SCAN+rVV10 single point with band energies, 2 runs (12 atoms, 27 k-points, spin-polarised, cell with vacuum): 18 s (bands at 46 k-points) and 20 s (bands at 82 k-points) on 16 vCPUs (AMD EPYC).", "HSE06 single point with band energies, 4 runs (12 atoms, bands at 4 k-points, spin-polarised): from 17 s to 45 s (both of those: 10 k-points, cell with vacuum) on 16 vCPUs, summing to 2.0 min.", "PBEsol+U single point, 12 runs (12 atoms, spin-polarised): from 6 s (6 k-points, cell with vacuum) to 13 s (24 k-points) on 4 vCPUs, summing to 1.9 min.", "PBEsol+U search for the lowest filling of the orbitals, 2 runs (12 atoms, spin-polarised, light settings): 11 s (24 k-points) and 13 s (6 k-points, cell with vacuum) on 4 vCPUs (AMD EPYC).", "Together these used 95 vCPU-minutes."]}}